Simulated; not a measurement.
{"formula": "CaPd6Ga4", "space_group": "P-6m2", "property": "optical response and colour of a metal", "method": {"name": "r²SCAN", "program": "dft", "known_error": "In our tests on 21 metals, its reflectance near 633 nm missed the measured one by 4 percentage points in the median, but by 19 to 28 in copper, TiN and AuAl₂, and in an earlier test by 38 in VN."}, "notes": ["The spectrum is that of independent particles, without local fields or spin–orbit coupling. The free electrons' damping isn't calculated, but taken as 0.1 eV. The transitions between bands are smeared by 0.1 eV, and their lifetimes, which would smooth peaks and dips, are left out.", "A reflectance is a flat surface's at normal incidence, and the colour is that of its mirror reflection in daylight. They and ε are means over polarisations. The film is free-standing and has that mean ε, and the sunlight is AM1.5G. The sphere is far smaller than the wavelength, and a value for a range is a mean over photon energy.", "The lowest plasmon is taken as the first energy at which ε₁ rises through zero with an ε₂ under 2, or under 5 if that zero is sharp."], "structure": {"cell": {"a": 7.295, "c": 3.893}, "sites": [["Ca", "1a", 0, 0, 0], ["Pd", "3j", 0.5329, 0.4671, 0], ["Pd", "3k", 0.199, 0.801, 0.5], ["Ga", "1c", "1/3", "2/3", 0], ["Ga", "3k", 0.7999, 0.2001, 0.5]], "relaxed_in": "r²SCAN", "starting_structure": "a calculated one from the Alexandria database"}, "values": {"unscreened_plasma_energy_of_free_electrons_eV": 3.99, "least_unscreened_plasma_energy_over_polarisations_eV": 3.89, "polarisation_of_plasmon_and_onset": "none, as they are those of the mean ε", "lowest_plasmon_eV": null, "interband_onset_eV": null, "reflectance_percent": {"450 nm": 52, "550 nm": 52, "633 nm": 59, "650 nm": 61}, "permittivity_at_633_nm": {"ε1": -6.0, "ε2": 16}, "interband_ε2": {"0.5 eV": 70, "0.75 eV": 55, "1 eV": 38, "1.25 eV": 31, "1.5 eV": 24, "2 eV": 15, "3 eV": 11, "5 eV": 5.7}, "plasmonic_quality_−ε1/ε2_at_633_nm": 0.37, "colour_CIELAB": {"L*": 78, "a*": 3, "b*": 2, "C*": 3}, "sunlight_absorbed_by_an_opaque_piece_percent": 38, "daylight_through_a_10_nm_film_percent": 29, "width_of_hyperbolic_range_eV": 0.0, "absorption_of_a_small_sphere_in_water_um2_per_um3": {"400 to 700 nm": 19, "700 to 1350 nm": 5.0}, "mean_interband_ε2_from_800_to_2500_nm": 43}, "ground_state": {"method": "r²SCAN", "program": "dft", "energy_above_hull_meV_per_atom": 0, "magnetic_order": "none"}, "notes_on_the_results": {"notes": ["The free electrons' plasma energy is 3.99 eV (4.0 across c and 3.9 along c). The mean ε₁ first rises through zero at 6.82 eV, but with an ε₂ of 3.4 that is too damped to count as a plasmon. With such a loss a zero counts only if its width is under a fifth of its energy, and this one's width is 1.96 eV. The mean ε has no plasmon up to 24 eV.", "The mean ε₂ of the transitions between bands is already over 1 at 0.3 eV, the lowest energy that is looked at, so no onset is given.", "At 633 nm, depending on the polarisation, it reflects 60% across c and 57% along c, a contrast of 3 points.", "The absorption of a small sphere of it in water has no strong, clear peak between 0.5 and 5 eV, but rises to 75 μm² per μm³ by 5 eV. The sphere's plasmon needs ε₁ near −3.5 and a small ε₂.", "From 7.18 eV to 7.58 eV, ε₁ is negative for one polarisation and positive for another, and that is the widest of several such stretches. But to count as hyperbolic it has to be larger in size than ε₂ in both, and no such range is 0.05 eV wide. Within that stretch it comes nearest at 7.32 eV, where ε is 0.33 + 4.2i across c and −0.17 + 3.6i along c."]}, "run_times": {"this_property": ["r²SCAN single point with independent-particle optics (11 atoms, 396 k-points, 177 bands, k·p interpolation between the k-points): 2.7 min on 4 vCPUs (AMD EPYC)."]}}